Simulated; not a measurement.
{"formula": "Y2CoZn2", "space_group": "C2/m", "property": "electric field gradients and quadrupole couplings", "method": {"name": "r²SCAN", "program": "dft", "known_error": "In our tests on 74 crystals, none a known magnet or with a U, 83 quadrupole couplings lay typically 10% from the measured ones, but small ones can be far off, and in four salts with nearly degenerate d orbitals Fe's Mössbauer splittings were mostly 1.6 to 3 times too large."}, "notes": ["The gradients are for atoms at rest. Vzz is the tensor's principal value of largest size. A coupling is the size of eQVzz/h, for the isotope's tabulated quadrupole moment Q (Stone, IAEA, INDC(NDS)-0833, 2021). A site's number counts its element's sites in the structure's order.", "The gradients are those of the magnetic state, whose order, uneven filling of the orbitals or slight distortion can give a site a gradient or an asymmetry that the structure's symmetry forbids. Where it makes a site's atoms differ, the largest is given. An NQR line leaves out the hyperfine field of that order, which would split it.", "The remaining notes are on the crystal's structure and ground state.", "r²SCAN puts the magnetic metals Cr, Fe and Co too low in energy beside many of their compounds, so one that has been made can seem unstable, most of all where that element is among its competing phases.", "r²SCAN can give a metal moments that are too large, or that the real one lacks, and can choose the wrong order."], "caution": "Some of these results are doubtful; see the notes after them.", "structure": {"cell": {"a": 10.661, "b": 3.694, "c": 11.043, "beta": 111.02}, "sites": [["Y", "4i", -0.0046, 0, 0.3338], ["Y", "4i", 0.1942, 0, 0.1237], ["Co", "4i", 0.3064, 0, 0.6841], ["Zn", "4i", 0.3177, 0, 0.4513], ["Zn", "4i", 0.4719, 0, 0.1068]], "relaxed_in": "r²SCAN", "starting_structure": "a calculated one from the Alexandria database"}, "values": {"sites": {"Y1": {"Vzz_1e21_V_per_m2": 4.59, "asymmetry": 0.89}, "Y2": {"Vzz_1e21_V_per_m2": 2.51, "asymmetry": 0.55}, "Co": {"Vzz_1e21_V_per_m2": 3.31, "asymmetry": 0.48, "Vzz_axis": "along b", "isotope": "59Co", "quadrupole_coupling_size_MHz": 33.6, "highest_NQR_line_MHz": 7.04}, "Zn1": {"Vzz_1e21_V_per_m2": -3.84, "asymmetry": 0.47, "isotope": "67Zn", "quadrupole_coupling_size_MHz": 11.3, "highest_NQR_line_MHz": 3.26}, "Zn2": {"Vzz_1e21_V_per_m2": 6.28, "asymmetry": 0.98, "isotope": "67Zn", "quadrupole_coupling_size_MHz": 18.5, "highest_NQR_line_MHz": 4.91}}}, "ground_state": {"method": "r²SCAN", "program": "dft", "energy_above_hull_meV_per_atom": 74, "magnetic_order": "antiferromagnetic", "kind_of_order_is_decided_in_this_method": false}, "notes_on_the_results": {"notes": ["By Löwdin's projections, Co's d orbitals hold 7.96 electrons, and dxy + dx²−y² − (dxz + dyz)/2 − dz² is +0.08, with z along the axis of Vzz. These counts move charge from anions to cations, so they compare only between sites with like neighbours, and to about 0.03 electron. A positive imbalance makes Vzz more positive, but uneven p orbitals, which aren't counted, often outweigh it.", "At Y1, Y2, Zn1 and Zn2, a coarser mesh of k-points may change the gradient by up to a quarter, or by 0.04 × 10²¹ V/m² where it is small.", "Where the asymmetry is near 1, Vzz's sign and axis say little.", "The remaining notes are on the crystal's structure and ground state.", "The crystal's relaxation moved far from the starting structure.", "The magnetic order is undecided, since the lowest states are too close to rank with confidence."]}, "run_times": {"this_property": ["r²SCAN single point with electric field gradients, 2 runs (20 atoms, spin-polarised): 2.3 min (240 k-points) and 4.9 min (540 k-points) on 16 vCPUs (AMD EPYC).", "r²SCAN single point (20 atoms, 320 k-points, spin-polarised): 4.2 min on 16 vCPUs (AMD EPYC).", "Together these used 3.1 vCPU-hours."]}}